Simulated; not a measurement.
{"formula": "PuFeZn2H8", "space_group": "P-3m1", "property": "band gap", "method": {"name": "HSE06, without phonons or spin–orbit coupling", "program": "dft"}, "notes": ["The run keeps the crystal's symmetry, so it could miss a gap that needs orbitals or charges to order.", "HSE06 exaggerates a metal's splitting of the spins, and can make a half-metal of one that really has no such gap, or no moments.", "The remaining notes are on the crystal's structure and ground state.", "A partly filled 5f shell has several states in r²SCAN, and a calculation can end in one that is up to 0.1 eV per atom above the lowest, with another gap and another ranking of the magnetic orders. In our tests, r²SCAN's volumes for metals with moments on plutonium ran from 6% too small to 10% too large.", "The ground state's moments on plutonium are the spins alone, without the orbital moments that spin–orbit coupling brings. The real moments on plutonium, and their order, may be quite different, and in many such metals they vanish.", "DFT can miss strong correlation in the 5f bands of plutonium, so the real states at the Fermi level may be quite different.", "r²SCAN can give a metal moments that are too large, or that the real one lacks, and can choose the wrong order."], "caution": "Some of these results are doubtful; see the notes after them.", "structure": {"cell": {"a": 4.264, "c": 6.235}, "sites": [["Pu", "1a", 0, 0, 0], ["Fe", "1b", 0, 0, 0.5], ["Zn", "2d", "1/3", "2/3", 0.361], ["H", "2d", "1/3", "2/3", 0.0728], ["H", "6i", 0.1619, 0.8381, 0.6601]], "relaxed_in": "r²SCAN", "starting_structure": "a calculated one from the Alexandria database"}, "values": {"band_gap_eV": 0.0, "gap_of_one_spin_eV": 3.37}, "ground_state": {"method": "r²SCAN", "program": "dft", "energy_above_hull_meV_per_atom": 73, "band_gap_eV": 0.0, "band_gap_with_spin_orbit_eV": 0.0, "magnetic_order": "ferromagnetic"}, "notes_on_the_results": {"notes": ["It is a half-metal in HSE06: the minority spin has a gap of 3.37 eV, with the Fermi level about 2.5 eV above the gap's lower edge.", "In r²SCAN it is a half-metal too."], "on_the_method": {"known_error": "In our tests HSE06 and r²SCAN disagreed on which magnets are half-metals, as on Co₂MnSi and Co₂FeSi, and we have no test of one spin's gap against measurement."}}, "run_times": {"this_property": ["HSE06 single point with band energies, 4 runs (12 atoms, 240 k-points, bands at 8 k-points, spin-polarised): 2.8 to 6.3 min each on 16 vCPUs (Intel Xeon), summing to 17 min.", "PBEsol+U single point, 5 runs (12 atoms, 36 k-points, spin-polarised): 4 to 7 s each on 4 vCPUs (Intel Xeon), summing to 29 s.", "PBEsol+U search for the lowest filling of the orbitals (12 atoms, 36 k-points, spin-polarised, light settings): 12 s on 4 vCPUs (Intel Xeon).", "Together these used 4.6 vCPU-hours."]}}